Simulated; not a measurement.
{"formula": "ErCl3", "space_group": "C2/m", "property": "relaxed structure and ground state", "method": {"name": "vdW-DF2", "program": "VASP 6.6.1", "in_general": "The crystal is relaxed with density functional theory in VASP, a plane-wave PAW code, using vdW-DF2, a nonlocal van der Waals functional, with spin. DFT starts from a learned potential's guess (PET-MAD or PET-OMat) where that lies near the starting structure, and from the starting structure too where the guess goes far. A few collinear magnetic orders are tried wherever a moment survives, and the relaxation keeps the starting symmetry unless such an order lowers it. All this is at 0 K, for perfectly ordered crystals, without zero-point energy, spin–orbit coupling or a Hubbard U. VASP gives the energies, forces and stresses, and our own optimiser moves the atoms and the cell, with the stress corrected for the finite cutoff.", "caveats": ["Holding 4f in the core can leave false steps in formation energy against La and Lu, which keep it in the valence. We haven't measured them in vdW-DF2. A frozen 4f shell overstates the lanthanides' contraction. In our r²SCAN tests against measured cells, insulators' volumes were typically 2% too large with Pr or Nd and 1 to 2% too small with Dy to Tm, against 0.5% too large with Y, La or Lu.", "Our PAW files hold the 4f electrons of Er in the core, as those of a trivalent ion, so its 4f moments and levels are left out unless a method treats that shell by name."]}, "notes": ["Er is calculated as trivalent, with its 4f electrons held in the core, so their moment and levels are left out.", "Holding 4f in the core can leave false steps in formation energy against La and Lu, which keep it in the valence. We haven't measured them in vdW-DF2. A frozen 4f shell overstates the lanthanides' contraction. In our r²SCAN tests against measured cells, insulators' volumes were typically 2% too large with Pr or Nd and 1 to 2% too small with Dy to Tm, against 0.5% too large with Y, La or Lu."], "values": {"volume_Å3_per_atom": 31.29, "density_g_per_cm3": 3.63, "formation_energy_eV_per_atom": -2.582, "band_gap_eV": 4.62, "least_direct_gap_eV": 4.7, "magnetic_order_without_4f_moments": "none"}, "structure": {"cell": {"a": 6.941, "b": 11.969, "c": 6.457, "beta": 111.01}, "sites": [["Er", "4g", 0, 0.1663, 0], ["Cl", "4i", 0.2188, 0, 0.252], ["Cl", "8j", 0.24, 0.1787, 0.7565]], "relaxed_in": "vdW-DF2", "starting_structure": "a measured one from the Crystallography Open Database", "before_relaxation": {"space_group": "C2/m", "cell": {"a": 6.804, "b": 11.746, "c": 6.319, "beta": 110.85}, "sites": [["Er", "4g", 0, 0.1662, 0], ["Cl", "4i", 0.2199, 0, 0.2475], ["Cl", "8j", 0.2411, 0.1776, 0.7537]]}}, "measured": ["Measured at an unlisted temperature: a = 6.804 Å, b = 11.746 Å, c = 6.319 Å and β = 110.85° (European Physical Journal B, 2000; COD 6000034). The relaxed volume is 6.1% larger. In the measured cell, the relaxed fractional coordinates put every atom within 0.04 Å of its measured place."], "notes_on_the_results": {"notes": ["Relaxed ErCl₃: space group C2/m, 8 atoms in the primitive cell, 31.29 Å³ per atom, 3.63 g/cm³", "Neighbours: Er has 6 Cl at 2.67 Å [ErCl₆ octahedron, angles 83 to 94°]. Cl1 has 2 Er at 2.67 Å (96° apart). Cl2 has 2 Er at 2.67 Å (97° apart). The shortest Er–Er distance is 3.98 Å.", "The strongest bonds, judged by their lengths, form layers, and the shortest contact between those is Cl–Cl at 3.76 Å.", "DFT ends in this structure both from the starting structure and from a learned potential's guess.", "Formation energy: −2.582 eV per atom, from hcp Er (space group P6_3/mmc) and Cl₂ molecules.", "Magnetism: no moments survive from a start with parallel spins. Er's 4f moment is left out, since its 4f electrons are held in the core.", "Band gap (vdW-DF2): 4.62 eV, indirect, from Γ to the zone-boundary point k = (0, 1, 0). The least direct gap is 4.70 eV, at the zone-boundary point k = (0, 1, 0). Here k is in the reciprocal axes of the conventional cell."]}, "run_times": {"this_calculation": ["VASP, vdW-DF2 single point, 2 runs (8 atoms, 3×3×3 k-mesh, spin-polarised, light settings): 36 to 44 s each on 16 vCPUs (AMD EPYC).", "The learned potential PET-OMat, finite-difference Hessian to precondition DFT's relaxation, 4 runs (8 atoms): 8 to 12 s each on 4 vCPUs (AMD EPYC), summing to 39 s.", "VASP, vdW-DF2 relaxation, 4 runs (8 atoms): from 94 s (3×3×3 k-mesh, 3 steps) to 4.3 min (3×3×3 k-mesh, 10 steps) on 16 vCPUs, summing to 12 min.", "VASP, vdW-DF2 single point with band energies (8 atoms, 36 k-points, bands at 109 k-points): 2.0 min on 16 vCPUs (AMD EPYC).", "Together these used 4.2 vCPU-hours."]}}